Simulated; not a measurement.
{"film": "amorphous In–Zn oxide (In:Zn = 1:5)", "defect": "one added H", "method": "Plane-wave PAW DFT in VASP 6.6.1, with the potentials In_d, Ga_d_GW, Zn, O and H, at 450 eV, in a periodic amorphous cell of about 72 metal atoms, made self-consistent at the one k-point (¼, ¼, ¼). Each run begins with a rough one in PBEsol, which in a charged cell gives a BRMIX warning, as it starts from neutral atoms. Every run is a single point at a structure that r²SCAN relaxed in our DFT code, in a cell that a learned potential had quenched. A defect's structure is a minimum from a search about one site. It needn't be the lowest there, nor its charge the stable one. The cell has one defect for about 100 O, and a uniform background cancels any charge. Its O are matched to the perfect film's by the least movement, which also names any vacant site, and a distance from the defect is from the nearest of that site and its H. r²SCAN and LAK are meta-GGAs, and HSE06 is a screened hybrid. A shift is a core electron's binding energy, as XPS sees it, less its element's mean in the perfect cell. An initial-state shift has no hole, and is that of the depth of r²SCAN's 1s level, for the metals too. A shift with the hole comes from the cost in total energy of taking an electron from one atom's O 1s, In 3d, Ga 2p or Zn 2p shell and out of the cell, while the valence electrons relax, without spin, and the atoms and the other core electrons are held. That cost less the 1s level's depth is set against its mean over eight O, or two atoms of that metal, drawn at random from the perfect cell, and the difference is added to the initial-state shift. A defect's cell is aligned with the perfect one on the levels of the half of the atoms that lie furthest from the defect. The atoms described are any hydroxyl's O, the nearest metal to any H on metal and, where electrons are trapped, the nearby metal or pair of metals whose spheres gain most s electrons in r²SCAN. Beside an H, those must also match the metals that hold the electrons in our DFT code. If that leaves no O or no metal, the most changed one is added, which is that within 4 Å whose 1s level the defect moves most, up or down. In, Ga and Zn count as bonded to O within 2.65, 2.35 and 2.5 Å, and to H within 2.45, 2.2 and 2.25, and H to O within 1.3.", "film's_making": "The film is modelled by 6 cubic, periodic and stoichiometric cells of 150 atoms, with no surface and no hydrogen of their own. A learned potential cooled each from a melt, at 30 K/ps from 1,900 to 700 K, at no pressure. Most compositions were cooled more slowly, but those like this one then tend to crystallise. 2 more of this film's cells were dropped for beginning to crystallise. r²SCAN relaxed the cells to zero pressure, though a cube keeps a shear stress of about 1 GPa, and aged them: it put a vacancy (neutral, and +2) or a proton at each O, or a hydride beside each metal atom, relaxed, undid that and relaxed again, and kept any form that was over 0.04 eV lower with no O–O or metal–metal bond. A wider search can still find lower ones. A sputtered or ALD film isn't made so, and its structure may differ.", "known_errors": "An initial-state shift can have the wrong sign beside a defect: in our first 450 or so defects, r²SCAN's hole added 0.4 to 1.0 eV at a hydroxyl, and took 0.3 to 1.0 eV from a metal with trapped electrons, 0.2 ± 0.1 from a hydride's metal and 0.1 ± 0.2 from an O beside a vacancy. Beside a charged defect that was alone, with no free carriers, the shifts would be roughly 0.2 eV higher for each positive charge and lower for each negative one, which can be 100% of them, and that isn't added. The few drawn atoms leave the zero of the shifts with a hole unsure by about 0.04 eV, or 8% of a shift of 0.5 eV. In five defects' cells, a cutoff of 600 eV or four k-points moved r²SCAN's shifts by at most 0.01 eV, or 2% of their mean size. Between gases, such shifts were within about 5% of those of PySCF with all electrons, though each metal had only two or three gases. No larger cell was tried, and no second code has repeated a film.", "lab_check": "Against hydroxyls' measured O 1s shifts in eight crystalline hydroxides and oxyhydroxides, r²SCAN's were 14% (0.16 eV) off on average, mostly too small, which passes our bar of 25%. LAK's and HSE06's were 12% off. In amorphous InGaZnO₄, ZnGa₂O₄ and ZnAl₂O₄, seven separations of O 1s from a metal's line, less the same in that metal's own oxide, were 92% (0.23 eV) off in r²SCAN, which misses that bar, though the sources themselves scatter by 0.1 to 0.3 eV. The shifts of metal–metal bonds in GaSe and InSe had the right sign and were 33% too small, but are too few for a test. No shift at a vacancy or a hydride was checked.", "series": "XPS shifts: added H atoms in amorphous In–Zn oxide (In:Zn = 1:5)", "cell": {"name": "cell 6, site 72", "atoms_with_no_defect": "In12 Zn60 O78", "side_Å": 12.22, "film's_density_g/cm³": 5.92}, "charge": "−1", "hydrogen_is": "a hydroxyl", "atoms_within_4_Å_of_the_defect_or_described_below,_by_their_numbers_in_this_cell,_xyz_in_Å": "H 150: 0.00 0.00 0.00; O 138: -0.35 -0.11 0.93; O 141: 0.18 0.29 -1.65; Zn 30: -1.90 1.20 0.84; Zn 26: 1.26 0.54 2.02; O 79: 0.68 -2.33 -0.70; In 2: -1.07 -2.37 0.44; Zn 13: 0.49 2.19 -1.58; O 91: -0.82 2.63 -0.05; O 131: 2.67 -0.05 0.92; In 5: -1.70 -0.05 -2.36; O 72: -2.64 -1.19 -0.42; Zn 70: 2.41 -1.79 0.35; Zn 60: 1.77 -0.31 -2.53; O 93: 2.06 2.67 -0.56; Zn 14: 0.61 3.30 1.14; O 94: -1.97 1.69 2.74; Zn 28: 0.03 -2.84 -2.50; O 110: -2.72 1.69 -2.08; O 89: 1.67 2.44 2.52; O 109: -1.33 -2.63 2.54; O 78: 3.51 0.02 -1.79; O 107: 0.91 -0.01 3.87; Zn 27: 1.60 -4.04 0.01", "about_this_form": ["In r²SCAN this form's highest filled level lies over the conduction edge or within 0.3 eV of it, so in a larger cell the band may take its electrons.", "Its H is bonded as at charge +1, and metals nearby trap the two further electrons. Except in Ga-rich films with no In, such forms nearly always lie over their site's form at +1 in HSE06, even with the Fermi level at the conduction edge."], "atoms": [{"line": "O 1s of atom 138", "is": "a hydroxyl's O", "neighbours_(and_how_many_O_each_metal_has)": "Zn at 2.03 Å (4 O), Zn at 2.04 Å (4 O), In at 2.42 Å (6 O); H at 1.001 Å", "from_the_defect_Å": 1.0, "in_the_perfect_film": "Zn at 1.96 Å (4 O), Zn at 2.00 Å (4 O), Zn at 2.12 Å (4 O), In at 2.24 Å (6 O)", "moved_from_there_Å": 0.26, "initial-state_shift_in_r²SCAN_eV": 0.41, "of_which_the_change_from_the_perfect_film_eV": 1.06, "shift_with_the_hole_eV": {"r²SCAN": 1.01, "LAK": 1.15, "HSE06": 1.01}}, {"line": "Zn 2p of atom 70", "is": "a metal with a share of the trapped electrons", "neighbours": "O at 1.85 and 2.10 Å; nearest metal Zn at 2.42 Å", "from_the_defect_Å": 3.02, "in_the_perfect_film": "O at 1.90, 1.97, 2.00 and 2.12 Å; nearest metal Zn at 2.63 Å", "moved_from_there_Å": 1.62, "s_electrons_gained_in_r²SCAN": 0.15, "initial-state_shift_in_r²SCAN_eV": 1.01, "of_which_the_change_from_the_perfect_film_eV": 1.42, "shift_with_the_hole_eV": {"r²SCAN": 0.14, "LAK": 0.09, "HSE06": 0.07}}, {"line": "Zn 2p of atom 27", "is": "a metal with a share of the trapped electrons", "neighbours": "O at 1.94, 1.95 and 2.07 Å; nearest metal Zn at 2.42 Å", "from_the_defect_Å": 4.34, "in_the_perfect_film": "O at 1.96, 2.00, 2.00 and 2.04 Å; nearest metal Zn at 2.98 Å", "moved_from_there_Å": 0.19, "s_electrons_gained_in_r²SCAN": 0.05, "initial-state_shift_in_r²SCAN_eV": 0.58, "of_which_the_change_from_the_perfect_film_eV": 0.45, "shift_with_the_hole_eV": {"r²SCAN": 0.03, "LAK": -0.02, "HSE06": -0.01}}], "other_atoms_within_4_Å": {"columns": "the atom (and its neighbours), its distance from the defect in Å, its initial-state shift in r²SCAN, and the change in that from the perfect film, in eV", "rows": ["O 141 (InZn2, was InZn3) 1.69 -0.29 -0.58", "Zn 30 (4 O) 2.40 0.12 0.25", "Zn 26 (4 O) 2.44 -0.17 0.12", "O 79 (InZn3) 2.52 -0.13 -0.02", "In 2 (6 O) 2.63 0.33 0.32", "Zn 13 (4 O) 2.74 -0.27 -0.19", "O 91 (Zn4) 2.76 0.10 0.01", "O 131 (Zn3) 2.83 -0.51 0.18", "In 5 (5 O, was 4 O) 2.91 0.15 -0.18", "O 72 (In3Zn, was In2Zn) 2.93 0.01 0.40", "Zn 60 (4 O) 3.10 -0.30 -0.38", "O 93 (InZn3) 3.42 -0.34 -0.07", "Zn 14 (5 O) 3.55 -0.03 0.04", "O 94 (Zn4) 3.77 0.09 0.12", "Zn 28 (4 O) 3.78 -0.07 0.12", "O 110 (InZn3) 3.82 0.00 -0.07", "O 89 (Zn4) 3.88 0.38 -0.06", "O 109 (In2Zn2) 3.89 0.33 0.20", "O 78 (In2Zn) 3.94 -0.48 -0.20", "O 107 (InZn3) 3.97 0.04 0.09"]}, "initial-state_shifts_in_r²SCAN_of_the_cell's_77_O_other_than_a_hydroxyl's": {"mean_change_from_the_perfect_film_of_the_12_within_4_Å_eV": 0.0, "greatest_eV": {"here": 0.62, "at_the_same_sites_in_the_perfect_film": 0.56}, "number_over_+0.8_eV": {"here": 0, "at_the_same_sites_in_the_perfect_film": 0}}, "rough_addition_to_the_shifts_beside_the_defect_if_it_were_alone,_with_no_background_or_free_carriers,_as_a_point_charge_in_the_film's_calculated_static_permittivity_eV": -0.23, "mean_seconds_for_one_hole_on_16_vCPUs,_with_the_last_two_starting_from_r²SCAN's_orbitals": {"the start in PBEsol": 141, "r²SCAN": 235, "LAK": 399, "HSE06": 1533}, "run_times": ["r²SCAN ground state, with core levels and field gradients, in VASP, 2 runs (150 to 151 atoms): 393 to 516 s each on 16 vCPUs (AMD EPYC).", "single points with a core hole in r²SCAN, then LAK, then HSE06, in VASP, 3 runs (151 atoms): 1,844 to 2,578 s each on 16 vCPUs (AMD EPYC, Intel Xeon).", "LAK ground state, with core levels and field gradients, in VASP (151 atoms): 634 s on 16 vCPUs (AMD EPYC).", "HSE06 ground state, with core levels and field gradients, in VASP (151 atoms): 1,806 s on 16 vCPUs (Intel Xeon)."]}